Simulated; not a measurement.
{"material": "amorphous SiO₂/largely crystalline HfO₂ with an oxide layer of Tb", "family": "dipole layers between amorphous silica and largely crystalline hafnia", "design": {"dopant": "Tb", "codopant": null, "share": 50}, "added_cations_1e14_per_cm2": {"Tb": 7.26}, "method": "Learned potentials made this structure. NEP89 quenched the two films, and PET-MAD relaxed them, and then, with every mass set to 25 u, melted the middle of the stack at 5000 K, held it at 3200 K for 4.5 ps, cooled it to 1400 K in 9 ps and then to 100 K, and relaxed it. r²SCAN in our DFT code at 500 eV (PAW, Γ point, dipole correction) then relaxed it for up to 12 steps, towards 0.12 eV/Å. Atoms tagged 0 stayed where the potentials put them, and those tagged 2 moved as one body. The undoped stacks' and crystalline oxides' values were calculated beforehand in our DFT code, with the same PAW files. A threshold shift is the vacuum step of a blank, which is the same stack with a layer of HfO₂, less this stack's. The learned potential is poor for open 4f shells, so it melted Y in place of Tb, and only the DFT relaxation tells the two apart. There Tb is trivalent, with its 4f electrons held in the core, so their levels are left out of the gap.", "check_against_measurements": "This method missed its check: for six elements, differences between mean shifts were 0.32 V off, where 0.25 was allowed and predicting no change gives 0.44. That supports a large change's direction, and not its size. The other quantities are unchecked. No measured shift was compared for Tb.", "limits": "There is no silicon channel, gate metal or fixed charge, and the layer was put at the interface by hand. The potentials have no explicit long-range electrostatics. PET-MAD's energies favour large dipoles more than r²SCAN's do, so it probably exaggerates differences between layers. The slab's free faces can set its gap. The melt's height is fixed by an assumed volume for each oxide, which the added thickness mostly repeats.", "note": "This is one small glass. Its step scatters from glass to glass by 0.6 to 1.2 V, depending on the layer, so only the mean of many is a prediction. A state's shares are as our DFT code divides it among the atoms, and another division would give other shares.", "caution": "Some of these results are doubtful; see the notes after them.", "zero_of_the_shifts": "The blank only adds HfO₂ to HfO₂, which should shift nothing, yet its vacuum step lies 0.26 ± 0.05 V from that of the stack with no layer, for an unknown cause. So the zero of these shifts is unsure by about that much, and those from the blank were mostly more negative than the measured ones.", "threshold_shift_of_all_cells_V": {"mean": -0.387, "standard_error": 0.08, "cells": 128, "mean_from_the_stack_with_no_layer": -0.123}, "r2SCAN": {"vacuum_step_hafnia_less_silica_eV": -1.306, "slab_gap_eV": 4.212, "highest_filled_state_shares": {"Si": 0.02, "O": 0.96, "Hf": 0.0, "Tb": 0.02}, "lowest_empty_state_shares": {"Si": 0.0, "O": 0.4, "Hf": 0.59, "Tb": 0.0}, "threshold_shift_V": -0.3, "largest_force_left_eV_per_angstrom": 0.086, "dopants": {"Tb": {"effective_coordination_number": 5.49, "oxygen_bond_angstrom": 2.291, "share_of_its_oxygens_on_Si": 0.5, "share_of_its_oxygens_on_Hf": 0.56}}, "Si_O_Si_bridges": 40, "oxygens_on_one_Si": 16, "O_O_bonds": 0}, "structure_from_the_learned_potentials": {"cell_angstrom": [10.5, 10.5, 30.0], "elements": "Si Si O O Si O O Si O Si Si Si O O O O Si Si O O O O Si O O O O O Si O Si O O O O O Si O Si O Si O O O O O O O O O Si O Si Si Si Si O Si O O O O O Si Si O O O O O O Si O Hf O Hf O O O O O O O O O Hf O Hf Hf O O O O O O Hf Hf O Hf Hf O O O O O O Hf Hf O Hf Hf Hf O O Hf O Hf O O Hf O Hf O O Hf Hf O Hf O O O O O O Hf O O O O Hf O Hf O O O O O O O Tb Tb O O O Tb Tb O O O O Tb Tb Tb Tb", "tags": "01100001000110100010110101011010010101101011100000010111000111101101010122212111112121121221121211112112222111212221222222221211222111221122111111111111111111111111", "positions_angstrom": [[4.136, 7.156, 6.684], [3.445, 9.559, 12.884], [9.257, 4.944, 11.226], [8.192, 3.64, 9.002], [0.783, 10.255, 6.336], [3.46, 0.611, 9.368], [5.888, 6.121, 8.902], [5.276, 5.147, 13.191], [10.328, 5.417, 8.28], [1.398, 2.364, 6.829], [1.23, 7.497, 6.255], [3.244, 4.15, 15.039], [7.322, 8.402, 11.896], [1.045, 3.868, 6.405], [4.826, 4.698, 11.641], [9.166, 0.664, 9.201], [3.33, 0.616, 7.76], [4.938, 7.411, 9.299], [4.682, 4.066, 14.326], [4.761, 0.127, 7.221], [7.529, 2.904, 11.438], [2.022, 4.21, 13.898], [5.347, 4.935, 7.88], [2.833, 0.282, 12.028], [4.253, 4.158, 8.789], [4.56, 6.52, 13.642], [7.31, 9.97, 7.436], [1.448, 6.513, 10.424], [6.442, 9.653, 12.204], [4.71, 5.647, 6.564], [8.657, 3.628, 10.542], [0.608, 2.029, 8.21], [0.932, 1.259, 5.7], [0.967, 0.673, 10.435], [3.703, 7.352, 8.242], [5.068, 2.421, 10.53], [5.804, 9.42, 7.505], [2.585, 3.572, 10.796], [10.062, 7.456, 14.593], [8.168, 1.87, 7.055], [10.459, 1.518, 9.573], [9.794, 10.191, 6.932], [0.779, 1.764, 17.898], [6.711, 0.427, 11.226], [2.26, 8.979, 10.151], [0.265, 6.257, 5.811], [1.03, 7.616, 7.884], [5.348, 8.243, 6.437], [2.071, 10.156, 7.354], [5.714, 8.797, 9.008], [7.937, 3.423, 7.428], [10.062, 2.743, 10.561], [8.584, 0.428, 7.679], [2.427, 0.048, 10.473], [4.135, 3.778, 10.442], [2.577, 7.615, 10.935], [6.418, 3.913, 7.252], [10.377, 4.962, 6.718], [2.784, 7.264, 5.827], [4.134, 7.206, 10.686], [9.482, 6.087, 13.938], [9.604, 7.479, 9.86], [0.693, 4.645, 19.314], [0.256, 6.779, 9.049], [6.218, 1.948, 11.526], [6.883, 5.095, 13.371], [2.973, 2.084, 7.131], [9.044, 8.27, 15.603], [0.846, 8.879, 5.484], [2.562, 8.138, 12.543], [8.918, 4.305, 6.473], [6.37, 1.222, 14.347], [3.561, 0.341, 24.452], [10.181, 7.338, 22.988], [6.047, 2.089, 22.688], [0.259, 0.067, 17.174], [6.045, 5.588, 22.695], [3.954, 0.936, 18.266], [4.289, 8.363, 16.712], [7.684, 8.258, 19.78], [5.62, 1.005, 15.771], [4.887, 9.318, 12.244], [0.796, 9.087, 22.696], [9.91, 9.238, 18.483], [0.794, 5.589, 22.701], [3.902, 10.364, 16.63], [2.506, 6.55, 18.67], [2.268, 2.09, 24.08], [6.111, 9.538, 19.912], [8.81, 3.838, 24.457], [8.771, 2.094, 22.492], [10.32, 4.073, 16.11], [4.539, 4.914, 18.618], [3.524, 2.096, 22.496], [9.718, 3.552, 20.889], [10.181, 3.839, 22.985], [4.254, 1.989, 19.981], [6.426, 10.077, 18.042], [4.394, 6.964, 18.18], [7.879, 2.334, 20.512], [6.046, 9.088, 22.693], [9.368, 6.29, 18.195], [4.9, 7.907, 19.816], [3.522, 9.087, 22.499], [3.559, 3.838, 24.454], [8.768, 5.588, 22.5], [2.267, 5.587, 24.085], [0.468, 2.337, 19.74], [10.164, 3.12, 13.492], [9.314, 9.269, 20.389], [2.267, 9.087, 24.083], [0.829, 2.769, 15.088], [8.81, 0.341, 24.447], [8.808, 7.338, 24.458], [7.516, 9.087, 24.081], [10.386, 0.557, 20.746], [10.184, 0.339, 22.98], [6.369, 3.837, 24.506], [3.518, 5.588, 22.498], [7.518, 2.09, 24.077], [3.558, 7.338, 24.453], [4.934, 0.339, 22.982], [6.371, 0.34, 24.506], [1.118, 3.837, 24.512], [6.464, 4.552, 18.297], [7.516, 5.587, 24.083], [2.032, 9.85, 16.838], [7.275, 1.443, 17.382], [1.121, 0.34, 24.506], [1.118, 7.341, 24.516], [6.368, 7.339, 24.509], [6.224, 2.349, 19.131], [8.798, 2.006, 18.826], [2.374, 2.751, 20.05], [4.93, 3.838, 22.981], [8.77, 9.085, 22.498], [4.72, 3.756, 20.903], [10.062, 7.354, 20.85], [0.796, 2.09, 22.693], [4.931, 7.336, 22.982], [7.656, 4.542, 19.882], [9.472, 5.547, 20.054], [6.43, 6.453, 17.629], [7.817, 1.876, 14.632], [2.767, 2.786, 15.794], [3.478, 9.704, 14.471], [10.047, 8.51, 13.323], [4.887, 0.353, 20.878], [3.049, 5.46, 16.025], [3.134, 7.411, 14.9], [8.883, 7.05, 11.857], [7.675, 0.267, 20.602], [5.646, 1.895, 13.068], [6.83, 10.202, 13.757], [2.894, 4.955, 20.239], [0.899, 4.159, 11.963], [0.929, 7.185, 15.427], [7.176, 3.442, 16.795], [0.298, 0.805, 15.208], [8.656, 0.218, 16.618], [0.9, 5.704, 17.282], [8.417, 4.127, 14.588], [8.085, 8.041, 17.586], [9.042, 10.286, 14.446]]}, "structure_after_r2SCAN": {"cell_angstrom": [10.5, 10.5, 30.0], "elements": "Si Si O O Si O O Si O Si Si Si O O O O Si Si O O O O Si O O O O O Si O Si O O O O O Si O Si O Si O O O O O O O O O Si O Si Si Si Si O Si O O O O O Si Si O O O O O O Si O Hf O Hf O O O O O O O O O Hf O Hf Hf O O O O O O Hf Hf O Hf Hf O O O O O O Hf Hf O Hf Hf Hf O O Hf O Hf O O Hf O Hf O O Hf Hf O Hf O O O O O O Hf O O O O Hf O Hf O O O O O O O Tb Tb O O O Tb Tb O O O O Tb Tb Tb Tb", "tags": "01100001000110100010110101011010010101101011100000010111000111101101010122212111112121121221121211112112222111212221222222221211222111221122111111111111111111111111", "positions_angstrom": [[4.136, 7.156, 6.684], [3.589, 9.589, 12.724], [9.348, 4.854, 11.14], [8.192, 3.64, 9.002], [0.783, 10.255, 6.336], [3.46, 0.611, 9.368], [5.888, 6.121, 8.902], [5.56, 5.149, 13.001], [10.328, 5.417, 8.28], [1.398, 2.364, 6.829], [1.23, 7.497, 6.255], [3.54, 4.094, 14.843], [7.148, 8.189, 11.414], [1.045, 3.868, 6.405], [5.093, 4.646, 11.489], [9.166, 0.664, 9.201], [3.33, 0.616, 7.76], [4.938, 7.411, 9.299], [4.979, 4.038, 14.112], [4.761, 0.127, 7.221], [7.622, 2.822, 11.412], [2.241, 4.15, 13.819], [5.347, 4.935, 7.88], [2.802, 0.3, 12.018], [4.253, 4.158, 8.789], [4.817, 6.511, 13.408], [7.31, 9.97, 7.436], [1.457, 6.513, 10.387], [6.493, 9.539, 11.809], [4.71, 5.647, 6.564], [8.733, 3.548, 10.498], [0.608, 2.029, 8.21], [0.932, 1.259, 5.7], [0.94, 0.555, 10.399], [3.703, 7.352, 8.242], [5.184, 2.372, 10.366], [5.804, 9.42, 7.505], [2.727, 3.539, 10.857], [10.324, 7.234, 14.195], [8.168, 1.87, 7.055], [10.485, 1.468, 9.556], [9.794, 10.191, 6.932], [1.096, 1.448, 17.252], [6.861, 0.367, 10.932], [2.32, 8.96, 10.116], [0.265, 6.257, 5.811], [1.03, 7.616, 7.884], [5.348, 8.243, 6.437], [2.071, 10.156, 7.354], [5.714, 8.797, 9.008], [7.937, 3.423, 7.428], [10.132, 2.685, 10.541], [8.584, 0.428, 7.679], [2.432, 0.027, 10.456], [4.246, 3.733, 10.406], [2.596, 7.597, 10.898], [6.418, 3.913, 7.252], [10.377, 4.962, 6.718], [2.784, 7.264, 5.827], [4.128, 7.124, 10.663], [9.924, 5.778, 13.595], [9.57, 7.441, 9.825], [1.002, 4.335, 18.811], [0.256, 6.779, 9.049], [6.323, 1.846, 11.339], [7.183, 5.179, 13.151], [2.973, 2.084, 7.131], [9.199, 7.985, 15.123], [0.846, 8.879, 5.484], [2.68, 8.159, 12.494], [8.918, 4.305, 6.473], [6.603, 0.97, 14.009], [3.978, -0.005, 23.914], [10.598, 6.992, 22.451], [6.464, 1.743, 22.151], [0.69, -0.352, 16.645], [6.462, 5.242, 22.158], [4.241, 0.722, 17.892], [4.754, 8.041, 16.363], [8.052, 7.911, 19.315], [5.974, 0.775, 15.486], [4.896, 9.438, 11.831], [1.212, 8.741, 22.158], [10.236, 8.86, 17.924], [1.21, 5.243, 22.164], [4.42, 10.04, 16.373], [2.812, 6.303, 18.336], [2.685, 1.743, 23.543], [6.46, 9.144, 19.477], [9.226, 3.491, 23.919], [9.187, 1.748, 21.955], [10.577, 3.823, 15.87], [4.759, 4.513, 18.138], [3.94, 1.75, 21.959], [10.096, 3.203, 20.376], [10.597, 3.492, 22.448], [4.56, 1.68, 19.606], [6.647, 9.732, 17.581], [4.694, 6.552, 17.717], [8.25, 1.987, 20.042], [6.462, 8.742, 22.155], [9.642, 5.993, 17.759], [5.29, 7.497, 19.361], [3.938, 8.74, 21.962], [3.976, 3.492, 23.917], [9.184, 5.242, 21.962], [2.684, 5.241, 23.547], [0.792, 2.033, 19.138], [10.464, 2.848, 13.376], [9.71, 8.931, 19.835], [2.684, 8.741, 23.546], [1.178, 2.496, 14.972], [9.226, -0.005, 23.909], [9.225, 6.992, 23.921], [7.933, 8.741, 23.543], [10.782, 0.239, 20.171], [10.601, -0.007, 22.442], [6.785, 3.491, 23.968], [3.935, 5.242, 21.961], [7.935, 1.743, 23.539], [3.975, 6.992, 23.916], [5.35, -0.007, 22.444], [6.787, -0.006, 23.969], [1.535, 3.491, 23.975], [6.706, 4.126, 17.924], [7.933, 5.241, 23.546], [2.501, 9.454, 16.5], [7.632, 1.112, 16.979], [1.538, -0.007, 23.969], [1.535, 6.994, 23.978], [6.785, 6.993, 23.971], [6.58, 1.989, 18.698], [9.174, 1.713, 18.343], [2.674, 2.44, 19.581], [5.347, 3.492, 22.443], [9.187, 8.738, 21.96], [5.124, 3.455, 20.386], [10.451, 7.014, 20.328], [1.213, 1.744, 22.155], [5.348, 6.99, 22.445], [7.982, 4.175, 19.444], [9.778, 5.207, 19.59], [6.732, 6.01, 17.224], [8.068, 1.62, 14.169], [3.106, 2.739, 15.627], [3.9, 9.685, 14.275], [10.211, 8.256, 12.905], [5.272, 0.001, 20.383], [3.412, 5.436, 15.805], [3.373, 7.392, 14.673], [8.734, 6.847, 11.75], [8.067, -0.088, 20.05], [5.728, 1.692, 12.866], [6.992, 9.961, 13.375], [3.173, 4.654, 19.791], [0.989, 4.192, 11.96], [1.162, 7.106, 15.101], [7.52, 3.113, 16.39], [0.712, 0.442, 14.753], [9.006, -0.051, 16.152], [1.189, 5.534, 16.901], [8.708, 3.866, 14.357], [8.295, 7.659, 17.104], [9.335, 10.117, 13.975]]}, "notes_on_the_results": {"known_limit": "Where our DFT code holds a lanthanide's 4f shell in the core, it uses pslibrary's PAW files with an added f projector. That projector was set by agreement with VASP, so a repeat in VASP isn't wholly independent. "}, "run_times": ["melt and quench of 2 cells with the learned potential PET-MAD, 64 runs (164 atoms): 2,140 to 5,360 s each on 4 vCPUs (AMD EPYC, Intel Xeon).", "r²SCAN relaxation in our DFT code, 128 runs (164 atoms): 125 to 1,209 s each on 16 vCPUs (AMD EPYC, Intel Xeon).", "HSE06 single point in our DFT code, 4 runs (164 atoms): 485 to 1,834 s each on 16 vCPUs (AMD EPYC, Intel Xeon)."]}